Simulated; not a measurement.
{"formula": "V2Si", "space_group": "Pnma", "property": "magnetic ground state among collinear orders", "method": {"name": "r²SCAN", "program": "dft", "known_error": "On metals of V to Ni other than oxides and halides in our tests, it told rightly whether a magnet has a net moment or is an antiferromagnet in 82 of 96, made strong magnets' net moments 14% too large on average, and gave moments to 13 of 22 that have no magnetic order. Its competing phases and elements may have used any of our builds. Put on one zero, their energies agreed within 0.13 meV per atom in nine of ten, but about one magnetic run in fifty ended in another state."}, "notes": ["The moments are spins alone, and a site's is that within a sphere whose radius is about 0.4 of its atom's shortest bond.", "A label such as V1 counts that element's sites, in the structure's order.", "Plain r²SCAN's moments in the antiferromagnetic metals that we tested were about right where the measured ones are large, but 1 to 2 μB too high where those are about 2 μB or less. Plain r²SCAN also gives moments, small or large, to many metals that have no magnetic order."], "caution": "Some of these results are doubtful; see the notes after them.", "values": {"magnetic_order": "antiferromagnetic", "kind_of_order_is_decided_in_this_method": true, "net_moment_μB_per_formula_unit": 0.0, "site_moments_μB": {"V1": [0.73, -0.73], "V2": [0.69, -0.69]}, "list_of_orders": [{"order": "the ground state's order (spins opposed in all of the V2–V2 pairs at 2.51 Å)", "energy_meV_per_magnetic_atom": -2.3}, {"order": "no moments", "energy_meV_per_magnetic_atom": 0}]}, "structure": {"cell": {"a": 6.313, "b": 3.231, "c": 7.825}, "sites": [["V", "4c", 0.0537, 0.25, 0.1751], ["V", "4c", 0.1315, 0.25, 0.5657], ["Si", "4c", 0.2409, 0.25, 0.864]], "relaxed_in": "r²SCAN", "starting_structure": "a calculated one from the Alexandria database"}, "ground_state": {"method": "r²SCAN", "program": "dft", "energy_above_hull_meV_per_atom": 40}, "notes_on_the_results": {"notes": ["By their coarse meshes of k-points, the list's energies can be several meV off.", "Spins are opposed in all of the V2–V2 pairs at 2.53 Å and in all of the V1–V2 pairs at 2.70 Å. The spins form alternating (010) layers, 1.6 Å apart. DFT often gives a metal weak moments that the real one lacks, so this one's may not be real.", "This is the lowest state found from 55 collinear starts. The list's distances and energies, per V, are from rougher runs with fewer k-points, on the structure relaxed from parallel spins. With the two compared states relaxed and with the full k-points, this state lies 4.7 meV per V below the state without moments."]}}